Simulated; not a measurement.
{"formula": "Rb4PbPa3O12", "space_group": "Im-3m", "property": "orbital make-up of the electronic states", "method": {"name": "r²SCAN, with Löwdin's projections of the states", "program": "our DFT code", "known_error": "In our tests on 61 crystals, our DFT code and VASP agreed within 0.05 eV on a centre and 1 point on a share nine times in ten, but another choice of orbitals often changes a share by 10 to 60% of itself, and typically moves a centre by 0.1 eV, or by 0.3 for an early metal's d and 0.7 for a metal's p."}, "notes": ["Our DFT code projects the states on free atoms' orbitals, made orthogonal by Löwdin's method, and our own script averages over energy, so counts and shares are approximate.", "A shell's centre is the mean energy of the middle 80% of its filled states, over all its element's atoms, and its marks are the means around their 10% and 90% points. Its count includes its share of the bonds, so a formally empty shell has one too.", "What a shell has below the lowest energy that is counted, as in the 2s bands of N, O and F, is left out, so its count can be short.", "Energies are from the Fermi level, and states are counted down to −12 eV, or −17 for Rb 4p and Pb 6s. A shell may have gaps between its marks, so its centre is a mean and needn't be a level. Weight in a distant band can pull a mark far out, and the centre too.", "In reality the 5f states of Pa are much changed by spin–orbit coupling and by correlation, which are left out, so their figures are only a rough guide.", "Densities of states are of both spins, and are converged to about 5%, except beside narrow peaks and in dips. Those at the Fermi level are averaged over about 0.1 eV, so beside a steep edge they take in its tail.", "The empty d shell of Rb isn't projected on, though those of Ca, Sr and Ba are. So the other atoms' figures take in part of that weight, and can read up to about a fifth higher than they would beside one of those three.", "The rest of the states lies in shells that aren't named, such as most elements' outer s, or in no orbital, as between the atoms. Most metals' empty p shells aren't projected on, so their neighbours' counts and shares take in part of that weight.", "The d shell of Pa is wide enough to take in part of the neighbours' states, so its weight in the filled states and at the Fermi level can be too high.", "These states are calculated without spin–orbit coupling, which would split Pb 6p and Rb 4p.", "The remaining notes are on the crystal's structure and ground state.", "Few compounds of Pa have been made, so a missing competing phase is likelier than usual.", "Without a U, r²SCAN can turn an insulating oxide or halide with moments into a metal.", "r²SCAN can give a metal moments that are too large, or that the real one lacks, and can choose the wrong order."], "caution": "The crystal's structure or ground state is in some doubt; see the notes after the results.", "values": {"filled_shells": {"Rb 4p": {"electrons_per_atom": 5.9, "centre_eV": -8.69, "lower_mark_eV": -8.8, "upper_mark_eV": -8.4}, "Pb 6s": {"electrons_per_atom": 1.0, "centre_eV": -6.47, "lower_mark_eV": -10.0, "upper_mark_eV": -5.0}, "Pb 6p": {"electrons_per_atom": 0.9, "centre_eV": -2.96, "lower_mark_eV": -4.5, "upper_mark_eV": -1.5}, "Pa 6d": {"electrons_per_atom": 1.7, "centre_eV": -2.58, "lower_mark_eV": -5.2, "upper_mark_eV": -1.6}, "Pa 5f": {"electrons_per_atom": 1.5, "centre_eV": -1.51, "lower_mark_eV": -2.6, "upper_mark_eV": -0.4}, "O 2p": {"electrons_per_atom": 4.7, "centre_eV": -1.55, "lower_mark_eV": -3.2, "upper_mark_eV": -0.3}}, "states_at_the_fermi_level_per_eV_per_atom": 0.51, "mean_states_per_eV_per_atom_in_ranges_from_the_fermi_level": {"−1.5 to 0 eV": 1.08, "−0.3 to 0 eV": 1.02, "0 to 0.3 eV": 0.16, "0 to 1.5 eV": 0.032}, "shares_at_the_fermi_level_percent": {"O 2p": 81, "Pa 5f": 9, "the rest": 9}, "states_at_the_fermi_level_per_eV_per_atom_of_its_element": {"Pb 6s": 0.002, "Pb 6p": 0.024, "Pa 6d": 0.014, "Pa 5f": 0.31, "O 2p": 0.69}}, "structure": {"cell": {"a": 8.708}, "sites": [["Rb", "8c", 0.25, 0.25, 0.25], ["Pb", "2a", 0, 0, 0], ["Pa", "6b", 0, 0.5, 0.5], ["O", "12d", 0.25, 0, 0.5], ["O", "12e", 0.2549, 0, 0]], "relaxed_in": "r²SCAN", "starting_structure": "a calculated one from the Alexandria database"}, "ground_state": {"method": "r²SCAN", "program": "our DFT code", "energy_above_hull_meV_per_atom": 52, "magnetic_order": "ferromagnetic", "kind_of_order_is_decided_in_this_method": false}, "notes_on_the_results": {"notes": ["Within 1.5 eV of the Fermi level the density of states, per eV and atom and averaged over about 0.1 eV, is highest (1.64) at −1.40 eV. It stays above half of that from −2.53 to −1.18 eV, which reaches beyond those 1.5 eV. Within 1.5 eV of the Fermi level it is lowest (0.000) at +1.25 eV.", "The remaining notes are on the crystal's structure and ground state.", "The magnetic order is undecided, since the lowest states are too close to rank with confidence.", "The ground state's Fermi level lies about 0.2 eV below a gap of about 2.2 eV, with 1 hole between them for every 20 atoms. A functional without exact exchange, or a high symmetry, can spread out a carrier that the real crystal traps.", "The moments vanish in a run with spin–orbit coupling, so the magnetic order that is given may exist only without it."]}, "run_times": {"this_property": ["Our DFT code, r²SCAN single point with density of states (20 atoms, 6×6×6 k-mesh, 11×11×11 k-mesh for the density of states, spin-polarised): 56 s on 16 vCPUs (Intel Xeon)."]}}